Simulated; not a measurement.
{"formula": "Rb2KCeF6", "space_group": "P2_1/c", "property": "orbital make-up of the electronic states", "method": {"name": "r²SCAN+U (U = 1 eV on Ce), with Löwdin's projections of the states", "program": "dft", "known_error": "We haven't tested it with a U on an f shell, and without a U another choice of orbitals often changes a share by 10 to 60% of itself, and typically moves a centre by 0.1 eV, or by 0.3 for an early metal's d and 0.7 for a metal's p."}, "notes": ["The DFT code projects the states on free atoms' orbitals, made orthogonal by Löwdin's method, and our own script averages over energy, so counts and shares are approximate.", "A shell's centre is the mean energy of the middle 80% of its filled states, over all its element's atoms, and its marks are the means around their 10% and 90% points. Its count includes its share of the bonds, so a formally empty shell has one too.", "What a shell has below the lowest energy that is counted, as in the 2s bands of N, O and F, is left out, so its count can be short.", "Energies are from the valence-band top, and states are counted down to −12 eV, or −17 for Rb 4p and K 3p. A shell may have gaps between its marks, so its centre is a mean and needn't be a level. Weight in a distant band can pull a mark far out, and the centre too.", "The U lowers the filled states of the shell that it acts on and raises the empty ones, so these figures depend on its size.", "The shares of the highest filled and the lowest empty state are means over any states that are degenerate with them. Those within 0.3 eV can differ, since a flatter band nearby can outweigh that state.", "The rest of the states lies in shells that aren't named, such as most elements' outer s, or in no orbital, as between the atoms. At the lowest empty state it is so large that the named shells are a poor description. Most metals' empty p shells aren't projected on, so their neighbours' counts and shares take in part of that weight.", "The d shell of Ce is wide enough to take in part of the neighbours' states, so its weight in the filled states can be too high.", "These states are calculated without spin–orbit coupling, which would split Ce 4f and Rb 4p.", "The remaining notes are on the crystal's structure and ground state.", "In our tests on UO₂, CeO₂ and CeF₃, the gap in r²SCAN+U was about 1 to 3 eV too narrow (against the measured gaps in Chen and Kaltsoyannis, J. Phys. Chem. C 126, 11426, 2022; Lukens et al., Chemical Science, 2023; and Itoh et al., Journal of Luminescence, 2009).", "r²SCAN+U can choose the wrong magnetic order, or give one to a crystal that really has none."], "caution": "The crystal's structure or ground state is in some doubt; see the notes after the results.", "structure": {"cell": {"a": 6.595, "b": 6.8, "c": 11.34, "beta": 124.57}, "sites": [["Rb", "4e", 0.2283, 0.0509, 0.7464], ["K", "2a", 0, 0, 0], ["Ce", "2d", 0.5, 0, 0.5], ["F", "4e", 0.1717, 0.1897, 0.4503], ["F", "4e", 0.2489, 0.7279, 0.4354], ["F", "4e", 0.3745, 0.0491, 0.2671]], "relaxed_in": "r²SCAN+U (U = 1 eV on Ce)", "starting_structure": "a guess, made by putting other elements into another crystal's structure, and relaxing or resizing it with learned potentials"}, "values": {"filled_shells": {"Rb 4p": {"electrons_per_atom": 6.0, "centre_eV": -11.61, "lower_mark_eV": -11.7, "upper_mark_eV": -11.5}, "K 3p": {"electrons_per_atom": 6.0, "centre_eV": -13.76, "lower_mark_eV": -13.8, "upper_mark_eV": -13.7}, "Ce 5d": {"electrons_per_atom": 1.0, "centre_eV": -5.86, "lower_mark_eV": -6.7, "upper_mark_eV": -5.6}, "Ce 4f": {"electrons_per_atom": 1.2, "centre_eV": -0.5, "lower_mark_eV": -5.1, "upper_mark_eV": 0.0}, "F 2p": {"electrons_per_atom": 5.6, "centre_eV": -5.28, "lower_mark_eV": -6.0, "upper_mark_eV": -4.8}}, "shares_within_0.3_eV_of_the_valence_band_top_percent": {"Ce 4f": 100}, "shares_within_0.3_eV_of_the_conduction_band_bottom_percent": {"Ce 4f": 95, "F 2p": 3, "the rest": 3}, "shares_of_the_highest_filled_state_percent": {"Ce 4f": 100}, "shares_of_the_lowest_empty_state_percent": {"Ce 5d": 1, "the rest": 99}, "other_spins_edge_below_the_valence_band_top_eV": 4.7, "other_spins_edge_above_the_conduction_band_bottom_eV": 0.03, "top_and_bottom_have_opposite_spins": false}, "ground_state": {"method": "r²SCAN+U", "program": "dft", "energy_above_hull_meV_per_atom": 24, "magnetic_order": "ferromagnetic", "kind_of_order_is_decided_in_this_method": false}, "notes_on_the_results": {"notes": ["The highest energy at which Rb 4p holds most of the states is −11.49 eV, and the next band begins 5.25 eV above that. The highest energy at which K 3p holds most of the states is −13.69 eV, and the next band begins 1.95 eV above that.", "The remaining notes are on the crystal's structure and ground state.", "The magnetic order is undecided, since the lowest states are too close to rank with confidence.", "The electrons with a U may settle in several states, and this is the lowest that a search found in this cell."]}, "run_times": {"this_property": ["r²SCAN+U single point with density of states (20 atoms, 48 k-points, 432-point k-mesh for the density of states, spin-polarised): 3.5 min on 16 vCPUs (Intel Xeon)."]}}